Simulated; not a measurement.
{"formula": "SrCaPt4", "space_group": "F-43m", "property": "electric field gradients and quadrupole couplings", "method": {"name": "r²SCAN", "program": "dft", "known_error": "These runs use's own PAW data, which differ from the ground state's."}, "notes": ["The gradients are for atoms at rest. Vzz is the tensor's principal value of largest size.", "Spin–orbit coupling is left out, which can move the gradients at and beside Pt. In our tests it moved some heavy elements' by next to nothing, and Bi's in Bi₂Se₃ by over half.", "We haven't compared a gradient at Pt with measurement, so the known error doesn't cover it."], "values": {"sites": {"Sr": {"Vzz_1e21_V_per_m2": 0.0}, "Ca": {"Vzz_1e21_V_per_m2": 0.0}, "Pt": {"Vzz_1e21_V_per_m2": -26.3, "asymmetry": 0.0, "Vzz_axis": "along ⟨111⟩"}}}, "structure": {"cell": {"a": 7.739}, "sites": [["Sr", "4a", 0, 0, 0], ["Ca", "4c", 0.25, 0.25, 0.25], ["Pt", "16e", 0.6248, 0.6248, 0.6248]], "relaxed_in": "r²SCAN", "starting_structure": "a calculated one from the Alexandria database"}, "ground_state": {"method": "r²SCAN", "program": "dft", "energy_above_hull_meV_per_atom": 9, "magnetic_order": "none"}, "notes_on_the_results": {"notes": ["Among the atoms of Pt, Vzz lies along 4 different directions.", "By Löwdin's projections in the DFT code, Pt's d orbitals hold 9.03 electrons, and dxy + dx²−y² − (dxz + dyz)/2 − dz² is +0.17, with z along the axis of Vzz. These counts move charge from anions to cations, so they compare only between sites with like neighbours, and to about 0.03 electron. A positive imbalance makes Vzz more positive, but uneven p orbitals, which aren't counted, often outweigh it.", "The gradient at Pt is what is left of large parts that cancel."]}, "run_times": {"this_property": ["r²SCAN single point with electric field gradients (6 atoms, 15×15×15 k-mesh): 12 s on 4 vCPUs (AMD EPYC).", "r²SCAN single point with electric field gradients on a coarser k-mesh as a check (6 atoms, 12×12×12 k-mesh): 28 s on 4 vCPUs (Intel Xeon).", "r²SCAN single point (6 atoms, 9×9×9 k-mesh): 12 s on 4 vCPUs (AMD EPYC).", "Together these used 3.5 vCPU-minutes."]}}